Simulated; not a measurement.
{"series": "Exchange of X in AlX3 with H2S, in the gas", "what_changes": "the ligand X", "about": "These values are gathered from the members' own records, and the series may have further members that aren't given here. A pair of members is compared in the methods that have both. The methods disagree on it if two put it in opposite orders, each by more than any stated margin, and it's otherwise too close to tell if one is within that margin. Signs are counted likewise. A percentage is null where the mean size is within the margin. Agreement between methods doesn't show that they're right.", "quantities": [{"quantity": "the reaction's enthalpy at 298 K, in kJ/mol", "methods_and_checks": ["Single points, in Gaussian bases, on PBE0-D3(BJ) structures, with shared vibrational and spin–orbit terms. CCSD(T) is in a triple-zeta basis, with MP2's correction to quadruple zeta. A member may never have been made. The check that follows covers only the members that are marked as within it. On 30 measured exchange enthalpies (nearly all the mean, per ligand, of replacing all of a centre's halides, methyls or hydrides with HF or water), ωB97M-V is off by a mean of 5 kJ/mol (11%), and passes the marks that were set beforehand."], "members": [{"member": "AlH3 (X = H)", "ωB97M-V": -103.0, "PBE0-D3(BJ)": -106.1, "r²SCAN-D4": -112.8, "ωB97M(2)": -102.9, "CCSD(T)": -105.2}, {"member": "AlMe3 (X = Me)", "ωB97M-V": -119.7, "PBE0-D3(BJ)": -123.6, "r²SCAN-D4": -126.0, "ωB97M(2)": -122.2, "CCSD(T)": -122.7}, {"member": "AlEt3 (X = Et)", "ωB97M-V": -130.9, "PBE0-D3(BJ)": -134.9, "r²SCAN-D4": -137.4, "ωB97M(2)": -133.6, "CCSD(T)": -133.7}, {"member": "AlF3 (X = F)", "ωB97M-V": 63.5, "PBE0-D3(BJ)": 54.4, "r²SCAN-D4": 63.8, "ωB97M(2)": 63.2, "CCSD(T)": 67.6}, {"member": "AlCl3 (X = Cl)", "ωB97M-V": 41.6, "PBE0-D3(BJ)": 36.7, "r²SCAN-D4": 40.4, "ωB97M(2)": 40.4, "CCSD(T)": 41.3}, {"member": "AlBr3 (X = Br)", "ωB97M-V": 40.5, "PBE0-D3(BJ)": 38.1, "r²SCAN-D4": 39.3, "ωB97M(2)": 42.1, "CCSD(T)": 40.9}, {"member": "AlI3 (X = I)", "ωB97M-V": 30.7, "PBE0-D3(BJ)": 32.1, "r²SCAN-D4": 29.7, "ωB97M(2)": 33.8, "CCSD(T)": 32.2}, {"member": "Al(NMe2)3 (X = NMe2, dimethylamido)", "ωB97M-V": -25.7, "PBE0-D3(BJ)": -32.8, "r²SCAN-D4": -28.5, "ωB97M(2)": -27.5, "CCSD(T)": -25.8}, {"member": "Al(NEtMe)3 (X = NEtMe, ethylmethylamido)", "ωB97M-V": -30.3, "PBE0-D3(BJ)": -37.5, "r²SCAN-D4": -34.0, "ωB97M(2)": -32.4, "CCSD(T)": -30.3}, {"member": "Al(NEt2)3 (X = NEt2, diethylamido)", "ωB97M-V": -27.3, "PBE0-D3(BJ)": -36.0, "r²SCAN-D4": -32.4, "ωB97M(2)": -32.3, "CCSD(T)": -31.7}, {"member": "Al(OMe)3 (X = OMe, methoxo)", "ωB97M-V": 22.6, "PBE0-D3(BJ)": 13.9, "r²SCAN-D4": 20.9, "ωB97M(2)": 21.4, "CCSD(T)": 24.1}, {"member": "Al(OEt)3 (X = OEt, ethoxo)", "ωB97M-V": 24.0, "PBE0-D3(BJ)": 15.4, "r²SCAN-D4": 22.1, "ωB97M(2)": 22.1, "CCSD(T)": 24.8}, {"member": "Al(OiPr)3 (X = OiPr, isopropoxo)", "ωB97M-V": 27.8, "PBE0-D3(BJ)": 18.4, "r²SCAN-D4": 25.7, "ωB97M(2)": 26.1, "CCSD(T)": 28.4}, {"member": "Al(OtBu)3 (X = OtBu, tert-butoxo)", "ωB97M-V": 30.1, "PBE0-D3(BJ)": 20.2, "r²SCAN-D4": 27.4, "ωB97M(2)": 28.2, "CCSD(T)": 30.4}], "agreement": {"margin": 4.0, "all methods": {"on_each_member's_sign": {"agree": 14, "disagree": 0}, "on_each_pair's_order": {"agree": 83, "disagree": 0, "too_close_to_tell": 8}}, "PBE0-D3(BJ) against ωB97M-V": {"on_each_member's_sign": {"agree": 14, "disagree": 0}, "on_each_pair's_order": {"agree": 83, "disagree": 0, "too_close_to_tell": 8}, "mean_difference": -6.11, "mean_absolute_difference_as_percent_of_the_mean_size": 12.3, "mean_absolute_difference_in_changes_between_members_as_percent_of_their_mean_size": 5.4}, "r²SCAN-D4 against ωB97M-V": {"on_each_member's_sign": {"agree": 14, "disagree": 0}, "on_each_pair's_order": {"agree": 83, "disagree": 0, "too_close_to_tell": 8}, "mean_difference": -3.26, "mean_absolute_difference_as_percent_of_the_mean_size": 6.5, "mean_absolute_difference_in_changes_between_members_as_percent_of_their_mean_size": 4.3}, "ωB97M(2) against ωB97M-V": {"on_each_member's_sign": {"agree": 14, "disagree": 0}, "on_each_pair's_order": {"agree": 83, "disagree": 0, "too_close_to_tell": 8}, "mean_difference": -1.25, "mean_absolute_difference_as_percent_of_the_mean_size": 3.8, "mean_absolute_difference_in_changes_between_members_as_percent_of_their_mean_size": 3.0}, "CCSD(T) against ωB97M-V": {"on_each_member's_sign": {"agree": 14, "disagree": 0}, "on_each_pair's_order": {"agree": 83, "disagree": 0, "too_close_to_tell": 8}, "mean_difference": -0.257, "mean_absolute_difference_as_percent_of_the_mean_size": 3.1, "mean_absolute_difference_in_changes_between_members_as_percent_of_their_mean_size": 3.5}}}, {"quantity": "the saddle point's enthalpy over the separate reactants at 298 K, in kJ/mol", "methods_and_checks": ["Single points, in Gaussian bases, on PBE0-D3(BJ) structures, with shared vibrational and spin–orbit terms. CCSD(T) is in a triple-zeta basis, with MP2's correction to quadruple zeta. A member may never have been made. The check that follows covers only the members that are marked as within it. A check on 9 measured activation energies (of β-hydride elimination from alkyls of B, Al and Ga, and of the decay of SiH4, Si2H6 and GeH4) missed its marks, as only 5 gave a saddle in PBE0. With ωB97M-V added for such saddles, 9 of the same cases give one, and ωB97M-V is off by a mean of 10 kJ/mol (6.3%), and most on Si2H6, whose saddle lies under its products. Its changes between like molecules are 83% off, and too few are clear for a verdict. Any complex of the two reactants isn't calculated here. Where a Lewis acid meets a base such as NH3 or H2O, the barrier from their complex can be higher by 100 kJ/mol or more."], "members": [{"member": "AlH3 (X = H)", "ωB97M-V": 3.4, "PBE0-D3(BJ)": -20.8, "r²SCAN-D4": -28.1, "ωB97M(2)": 7.5, "CCSD(T)": 5.8}, {"member": "AlMe3 (X = Me)", "ωB97M-V": 22.0, "PBE0-D3(BJ)": -1.0, "r²SCAN-D4": -6.5, "ωB97M(2)": 24.9, "CCSD(T)": 23.0}, {"member": "AlEt3 (X = Et)", "ωB97M-V": 12.5, "PBE0-D3(BJ)": -9.7, "r²SCAN-D4": -14.2, "ωB97M(2)": 15.1, "CCSD(T)": 12.6}, {"member": "AlF3 (X = F)", "note": "In enthalpy the saddle lies below the separate products, so parting those takes more than this barrier.", "ωB97M-V": 0.4, "PBE0-D3(BJ)": -13.9, "r²SCAN-D4": -15.4, "ωB97M(2)": 5.1, "CCSD(T)": 9.3}, {"member": "AlCl3 (X = Cl)", "note": "PBE0-D3(BJ) gave no saddle here that could be followed down to both sides, so for this barrier the structures and vibrations of the saddle and the reactants are ωB97M-V's. In enthalpy the saddle lies below the separate products, so parting those takes more than this barrier.", "ωB97M-V": 14.4, "PBE0-D3(BJ)": -6.3, "r²SCAN-D4": -5.5, "ωB97M(2)": 17.6, "CCSD(T)": 18.9}, {"member": "AlBr3 (X = Br)", "note": "PBE0-D3(BJ) gave no saddle here that could be followed down to both sides, so for this barrier the structures and vibrations of the saddle and the reactants are ωB97M-V's. In enthalpy the saddle lies below the separate products, so parting those takes more than this barrier.", "ωB97M-V": 18.2, "PBE0-D3(BJ)": -2.2, "r²SCAN-D4": -1.1, "ωB97M(2)": 22.4, "CCSD(T)": 20.1}, {"member": "AlI3 (X = I)", "note": "In enthalpy the saddle lies below the separate products, so parting those takes more than this barrier.", "ωB97M-V": 17.2, "PBE0-D3(BJ)": 5.1, "r²SCAN-D4": 8.8, "ωB97M(2)": 22.7, "CCSD(T)": 20.1}, {"member": "Al(NMe2)3 (X = NMe2, dimethylamido)", "note": "The saddle lies below the separate reactants, which first bind to each other.", "ωB97M-V": -8.1, "PBE0-D3(BJ)": -24.2, "r²SCAN-D4": -25.0, "ωB97M(2)": -6.0, "CCSD(T)": -6.1}, {"member": "Al(NEtMe)3 (X = NEtMe, ethylmethylamido)", "note": "The saddle lies below the separate reactants, which first bind to each other.", "ωB97M-V": -12.8, "PBE0-D3(BJ)": -27.2, "r²SCAN-D4": -27.4, "ωB97M(2)": -10.2, "CCSD(T)": -9.9}, {"member": "Al(NEt2)3 (X = NEt2, diethylamido)", "note": "The saddle lies below the separate reactants, which first bind to each other.", "ωB97M-V": -12.8, "PBE0-D3(BJ)": -23.9, "r²SCAN-D4": -22.5, "ωB97M(2)": -10.2}, {"member": "Al(OMe)3 (X = OMe, methoxo)", "note": "The saddle lies below the separate reactants, which first bind to each other. In enthalpy the saddle lies below the separate products, so parting those takes more than this barrier.", "ωB97M-V": -17.3, "PBE0-D3(BJ)": -34.9, "r²SCAN-D4": -36.8, "ωB97M(2)": -15.9, "CCSD(T)": -15.0}, {"member": "Al(OEt)3 (X = OEt, ethoxo)", "note": "The saddle lies below the separate reactants, which first bind to each other. In enthalpy the saddle lies below the separate products, so parting those takes more than this barrier.", "ωB97M-V": -20.9, "PBE0-D3(BJ)": -38.0, "r²SCAN-D4": -39.6, "ωB97M(2)": -19.7, "CCSD(T)": -19.1}, {"member": "Al(OiPr)3 (X = OiPr, isopropoxo)", "note": "The saddle lies below the separate reactants, which first bind to each other. In enthalpy the saddle lies below the separate products, so parting those takes more than this barrier.", "ωB97M-V": -21.3, "PBE0-D3(BJ)": -38.0, "r²SCAN-D4": -38.9, "ωB97M(2)": -19.1, "CCSD(T)": -19.2}, {"member": "Al(OtBu)3 (X = OtBu, tert-butoxo)", "note": "The saddle lies below the separate reactants, which first bind to each other. In enthalpy the saddle lies below the separate products, so parting those takes more than this barrier.", "ωB97M-V": -23.4, "PBE0-D3(BJ)": -39.9, "r²SCAN-D4": -40.6, "ωB97M(2)": -21.1, "CCSD(T)": -21.0}], "agreement": {"margin": 4.0, "all methods": {"on_each_member's_sign": {"agree": 8, "disagree": 5, "too_close_to_tell": 1}, "on_each_pair's_order": {"agree": 70, "disagree": 2, "too_close_to_tell": 19}}, "PBE0-D3(BJ) against ωB97M-V": {"on_each_member's_sign": {"agree": 8, "disagree": 2, "too_close_to_tell": 4}, "on_each_pair's_order": {"agree": 74, "disagree": 1, "too_close_to_tell": 16}, "mean_difference": -17.6, "mean_absolute_difference_as_percent_of_the_mean_size": 120.4, "mean_absolute_difference_in_changes_between_members_as_percent_of_their_mean_size": 24.3}, "r²SCAN-D4 against ωB97M-V": {"on_each_member's_sign": {"agree": 8, "disagree": 3, "too_close_to_tell": 3}, "on_each_pair's_order": {"agree": 70, "disagree": 2, "too_close_to_tell": 19}, "mean_difference": -18.9, "mean_absolute_difference_as_percent_of_the_mean_size": 129.1, "mean_absolute_difference_in_changes_between_members_as_percent_of_their_mean_size": 37.5}, "ωB97M(2) against ωB97M-V": {"on_each_member's_sign": {"agree": 12, "disagree": 0, "too_close_to_tell": 2}, "on_each_pair's_order": {"agree": 78, "disagree": 0, "too_close_to_tell": 13}, "mean_difference": 2.97, "mean_absolute_difference_as_percent_of_the_mean_size": 20.3, "mean_absolute_difference_in_changes_between_members_as_percent_of_their_mean_size": 7.3}, "CCSD(T) against ωB97M-V": {"on_each_member's_sign": {"agree": 11, "disagree": 0, "too_close_to_tell": 2}, "on_each_pair's_order": {"agree": 64, "disagree": 0, "too_close_to_tell": 14}, "mean_difference": 2.71, "mean_absolute_difference_as_percent_of_the_mean_size": 18.3, "mean_absolute_difference_in_changes_between_members_as_percent_of_their_mean_size": 10.1}}}]}